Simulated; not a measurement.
{"film": "amorphous In–Ga–Zn oxide (In:Ga:Zn = 10:1:1)", "defect": "an oxygen vacancy", "method": "Plane-wave PAW DFT in VASP 6.6.1, with the potentials In_d, Ga_d_GW, Zn, O and H, at 450 eV, in a periodic amorphous cell of about 72 metal atoms, made self-consistent at the one k-point (¼, ¼, ¼). Each run begins with a rough one in PBEsol, which in a charged cell gives a BRMIX warning, as it starts from neutral atoms. Every run is a single point at a structure that r²SCAN relaxed in our DFT code, in a cell that a learned potential had quenched. A defect's structure is a minimum from a search about one site. It needn't be the lowest there, nor its charge the stable one. The cell has one defect for about 100 O, and a uniform background cancels any charge. Its O are matched to the perfect film's by the least movement, which also names any vacant site, and a distance from the defect is from the nearest of that site and its H. r²SCAN and LAK are meta-GGAs, and HSE06 is a screened hybrid. A quadrupole coupling, as NMR sees it, is C_Q = eQV_zz/h, where V_zz is the largest principal value in size of the electric field gradient at the nucleus, with the atoms at rest and no spin. η is that tensor's asymmetry, from 0 to 1, and near 1 the sign of C_Q means little. Q is 2.85783 for ²H, −25.58 for ¹⁷O, 772 for ¹¹⁵In, 107 for ⁷¹Ga and 122 for ⁶⁷Zn, in mb (Pyykkö, Mol. Phys. 116, 1328, 2018), the last good to 8%. The cores are frozen, so their polarisation is left out. The atoms described are any H, any hydroxyl's O, the nearest metal to any H on metal and, where electrons are trapped, the nearby metal or pair of metals whose spheres gain most s electrons in r²SCAN. Beside an H, those must also match the metals that hold the electrons in our DFT code. If that leaves no O or no metal, the most changed one is added, which is that within 4 Å whose 1s level the defect moves most, up or down. In, Ga and Zn count as bonded to O within 2.65, 2.35 and 2.5 Å, and to H within 2.45, 2.2 and 2.25, and H to O within 1.3.", "film's_making": "The film is modelled by 7 cubic, periodic and stoichiometric cells of 177 atoms, with no surface and no hydrogen of their own. A learned potential cooled each from a melt, at 30 K/ps from 1,900 to 700 K, at no pressure. Most compositions were cooled more slowly, but those like this one then tend to crystallise. 1 more of this film's cells was dropped for beginning to crystallise. r²SCAN relaxed the cells to zero pressure, though a cube keeps a shear stress of about 1 GPa, and aged them: it put a vacancy (neutral, and +2) or a proton at each O, or a hydride beside each metal atom, relaxed, undid that and relaxed again, and kept any form that was over 0.04 eV lower with no O–O or metal–metal bond. A wider search can still find lower ones. A sputtered or ALD film isn't made so, and its structure may differ.", "known_errors": "Against PySCF's r²SCAN with all electrons in 11 small molecules, the gradients at In, Ga and Zn were on average 10 to 12% too small with the usual potentials, and 2 to 4% with semicore ones, which free the next s and p shells. With either they were about 4% too small at O, and 3% too large at H. In four cells of amorphous InGaZnO₄, semicore potentials raised In's by 10%, Ga's by 9% and Zn's by 4%. No value here is corrected for that. In five defects' cells with the usual potentials, a cutoff of 600 eV or four k-points moved an element's in r²SCAN by under 1% on average. No larger cell was tried, and no second code has repeated a film.", "lab_check": "Against seven measured couplings of Zn, Ga and O in crystalline oxides and hydroxides, r²SCAN's median miss was 20%, which misses our bar of 15%, LAK's 20% and HSE06's 18%. r²SCAN's were 20 to 26% too small at three Ga, 43% at the one Zn, and up to 17% too large at three O. With semicore potentials, which we tried afterwards, its median miss was 18%. We found none at In or H, or in a film.", "series": "Quadrupole couplings: oxygen vacancies in amorphous In–Ga–Zn oxide (In:Ga:Zn = 10:1:1)", "cell": {"name": "cell 6, site 125", "atoms_with_no_defect": "In60 Ga6 Zn6 O105", "side_Å": 13.31, "film's_density_g/cm³": 6.57}, "charge": "0", "metals_about_the_vacant_site_in_the_perfect_film": "In4", "atoms_within_4_Å_of_the_defect_or_described_below,_by_their_numbers_in_this_cell,_xyz_in_Å": "the vacant site: 0.00 0.00 0.00; In 6: -1.33 0.04 -0.29; In 52: 1.18 1.14 1.34; In 22: 0.36 -1.99 0.96; O 95: 2.24 0.92 -0.54; In 41: 1.60 -0.61 -1.82; O 100: -0.13 0.05 -2.74; O 152: 0.97 -0.69 2.47; O 160: -2.16 0.27 1.78; O 135: -1.94 1.96 -0.80; O 161: 1.49 -2.40 -0.80; O 77: -1.72 -2.40 1.10; O 175: -2.59 -1.19 -1.43; O 126: 1.00 3.17 0.55; O 115: 0.49 1.92 3.19; In 10: -1.09 0.56 3.55; In 24: -0.94 3.73 -0.20; In 48: 2.13 2.99 -1.33", "about_this_form": ["In r²SCAN this form's highest filled level lies over the conduction edge or within 0.3 eV of it, so in a larger cell the band may take its electrons."], "nuclei": [{"nucleus": "¹⁷O of atom 135", "is": "the most changed O within 4 Å", "neighbours_(and_how_many_O_each_metal_has)": "In at 2.08 Å (3 O), In at 2.12 Å (5 O), In at 2.26 Å (5 O), In at 2.52 Å (6 O)", "from_the_defect_Å": 2.87, "in_the_perfect_film": "Ga at 1.99 Å (5 O), In at 2.10 Å (5 O), In at 2.16 Å (5 O), In at 2.48 Å (6 O)", "moved_from_there_Å": 0.38, "in_the_perfect_film_in_r²SCAN": {"C_Q_MHz": -3.01, "η": 0.98}, "C_Q_MHz": {"r²SCAN": 2.69, "LAK": 2.49, "HSE06": 2.95}, "η": {"r²SCAN": 0.96, "LAK": 0.96, "HSE06": 0.89}}, {"nucleus": "¹¹⁵In of atom 6", "is": "a metal with a share of the trapped electrons", "neighbours": "O at 2.08, 2.09 and 2.24 Å; nearest metal In at 2.92 Å", "from_the_defect_Å": 1.36, "in_the_perfect_film": "O at 2.03, 2.10, 2.10, 2.16 and 2.22 Å; nearest metal In at 2.96 Å", "moved_from_there_Å": 0.76, "s_electrons_gained_in_r²SCAN": 0.14, "in_the_perfect_film_in_r²SCAN": {"C_Q_MHz": 199, "η": 0.65}, "C_Q_MHz": {"r²SCAN": 278, "LAK": 286, "HSE06": 293}, "η": {"r²SCAN": 0.41, "LAK": 0.54, "HSE06": 0.49}}], "other_atoms_within_4_Å": {"columns": "the atom (and its neighbours), its distance from the defect in Å, C_Q in MHz in the perfect film in r²SCAN, the same here in r²SCAN, LAK and HSE06, and η here in r²SCAN", "rows": ["In 52 (5 O, was 6 O) 2.12 -129 -148 -143 -157 0.94", "In 22 (4 O, was 5 O) 2.24 -129 -91 -99 -94 0.82", "O 95 (In4) 2.48 2.03 -1.82 -1.72 -1.98 0.77", "In 41 (4 O, was 5 O) 2.50 -87 123 121 131 0.34", "O 100 (In2Zn, was In3Zn) 2.74 -2.57 -3.28 -3.08 -3.56 0.40", "O 152 (In4) 2.74 -2.07 0.90 0.68 1.06 0.36", "O 160 (In4) 2.81 -1.70 1.91 1.89 2.07 0.78", "O 161 (In3Zn) 2.93 1.48 2.28 2.04 2.34 0.40", "O 77 (In4) 3.15 1.50 -1.93 -1.76 -1.94 0.76", "O 175 (In4) 3.19 2.17 1.69 1.56 1.78 0.61", "O 126 (In4) 3.37 2.10 2.18 2.10 2.23 0.82", "O 115 (In3Ga) 3.76 -2.12 -2.20 -2.20 -2.16 0.55", "In 10 (6 O, was 5 O) 3.76 339 365 360 382 0.43", "In 24 (5 O) 3.86 -251 251 248 266 0.94", "In 48 (6 O) 3.90 -159 -192 -190 -202 0.56"]}, "run_times": ["r²SCAN ground state, with core levels and field gradients, in VASP, 2 runs (176 to 177 atoms): 782 to 793 s each on 16 vCPUs (AMD EPYC).", "LAK ground state, with core levels and field gradients, in VASP (176 atoms): 932 s on 16 vCPUs (AMD EPYC).", "HSE06 ground state, with core levels and field gradients, in VASP (176 atoms): 3,508 s on 16 vCPUs (AMD EPYC)."]}